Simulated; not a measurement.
{"step": "cyclo[CH2CH2CHCHCH2CHCHCH]* → cyclo[CCHCH2CH2CHCHCH2CH]* + H*", "face": "Pt(111)", "about": "Part of a network of reactions for the thermal atomic layer deposition of Pt on itself. The slab was cut from the crystal at rev-vdW-DF2's lattice (a = 3.954 Å), and is 6.8 Å thick, with its lowest 50% of atoms held. In rev-vdW-DF2's tests of this slab with Cl, CO and an adatom, a finer k-mesh than the energies' moved an energy of adsorption by up to 0.02 eV (1.5%), a wider cell (where the site was the same) by 0.03 eV (1.7%), and more held layers by 0.04 eV (2.7%), where the percentages are of those energies' mean size.", "method": "Plane-wave PAW DFT in our DFT code. rev-vdW-DF2 made the structures and vibrations, from starts that learned potentials proposed, and r²SCAN+rVV10, optB88-vdW and RPBE are single points on those structures. optB88-vdW is close kin to rev-vdW-DF2, so their agreement shows little, and RPBE has no dispersion, so it binds large fragments too weakly. A star marks what is adsorbed. Each fragment is alone in its cell on a clean face, where a film that grows is crowded and rough. Energies are electronic, with no zero-point energy unless they say so. The slab is Pt76, with its lowest 38 atoms held, in a cell of 1.29 nm² by 25 Å, with a dipole correction. Its k-mesh is 2×2 shifted for structures and 3×3 shifted for energies, which are extrapolated from a Gaussian smearing of 0.2 eV. Each energy had a search for lower electronic states. rev-vdW-DF2's also tested for a magnet, and the other methods have spin only where it found one. Wavenumbers are with the slab held still, so by the reduced mass the stretch of a bond to one of its atoms is too low, by up to about half where that atom is much the lighter. Reactants and products are each at their lowest found, and apart, from runs that aren't among those timed here. Atoms count as bonded within 1.22 times the sum of their covalent radii plus 0.1 Å, and hollows of different stacking aren't told apart.", "search": "The learned potential PET-MAD began 18 scans and 40 guesses with the bonds half made, and refined the lowest, which it also tried at 24 other places. Another learned potential climbed from 32 copies of the lowest tops. DFT tried 2 of the lowest paths, and a lower one may exist. Moves between sites and conformers are taken to be faster than the step. One calculator jumped between all these structures, which is the likely cause of any warning on its trajectory's energy.", "known_errors": ["Against 15 barriers of small molecules on Ru, Rh, Ir and NiAl, derived from measurements (three are those of functionals that match molecular beams, one of them RPBE), the mean absolute error was 0.41 eV (46% of the mean size) in rev-vdW-DF2, 0.50 (55%) in r²SCAN+rVV10, 0.35 (39%) in optB88-vdW and 0.16 (18%) in RPBE. On average rev-vdW-DF2 put the 7 from the gas 0.56 eV (77%) too low, the 5 splittings on the surface 0.29 eV (31%) too low and the 3 recombinations 0.28 eV (22%) too high. In rev-vdW-DF2, 29 differences between them of over 0.2 eV (0.87 on average) were 58% off, and 86% had the right sign. So rev-vdW-DF2 missed our pass mark (0.2 eV and 25%, with differences under 50% off and 85% right in sign). RPBE met it. Trends between faces are barely tested. No measured case had a halogen, a precursor or a large ligand, or was on Mo or a silicide.", "A random 162 steps were searched again on PET-MAD alone, about three times as hard and from another seed. In rev-vdW-DF2 its top was over 0.1 eV lower (about 14% of a typical barrier) in 24, and that much higher in 11. Only 10 of the lower ones were converged saddles that lead to the products, and those were at most 0.5 eV lower.", "As a test of the program alone, VASP made r²SCAN+rVV10 single points on the same structures for 1099 steps of smaller fragments without spin. Its barriers differed from our DFT code's by a mean 0.004 eV (0.6% of their mean size), and by at most 0.03."], "outcome": "The top is a saddle that was converged on DFT's forces, with a negative curvature along its mode. DFT relaxations from its two sides gave the structures before and after it. Those could stop at 0.05 eV/Å, so either may be a shelf and no true minimum.", "top_above_the_reactants_eV": {"rev-vdW-DF2": 0.66, "r²SCAN+rVV10": 0.6, "optB88-vdW": 0.77, "RPBE": 0.76, "range": "0.17 eV, 24% of their mean size (0.17 eV without RPBE)"}, "reaction_energy_eV": {"rev-vdW-DF2": 0.06, "r²SCAN+rVV10": -0.06, "optB88-vdW": 0.18, "RPBE": 0.16, "range": "0.24 eV, 209% of their mean size (0.24 eV without RPBE)", "signs": "differ"}, "rates": {"about": "By transition-state theory, at kT/h over the highest in free energy of the top and the two sides, with no tunnelling, diffusion or count of equivalent paths. Where two fragments meet, a constant is per site, and is to be multiplied by both coverages. The adsorbate's atoms vibrate harmonically on a rigid slab, with imaginary modes and those under 50 cm⁻¹ raised to that, which understates the entropy of what is loosely bound.", "°C": [200, 300, 400], "forward": {"rev-vdW-DF2_zero_point_change_to_the_top_eV": -0.15, "rev-vdW-DF2_prefactor_over_the_top_at_300_°C_per_s": "9.6e+12", "log10_rate_constant_per_s": {"rev-vdW-DF2": [7.5, 8.5, 9.2], "r²SCAN+rVV10": [8.1, 9.0, 9.7], "optB88-vdW": [6.3, 7.5, 8.4], "RPBE": [6.4, 7.6, 8.5], "range": [1.8, 1.5, 1.3], "range_without_RPBE": [1.8, 1.5, 1.3]}}, "backward": {"rev-vdW-DF2_zero_point_change_to_the_top_eV": 0.03, "rev-vdW-DF2_prefactor_over_the_top_at_300_°C_per_s": "8.7e+12", "log10_rate_constant_per_s": {"rev-vdW-DF2": [6.3, 7.5, 8.3], "r²SCAN+rVV10": [5.5, 6.9, 7.8], "optB88-vdW": [6.3, 7.5, 8.3], "RPBE": [6.2, 7.4, 8.3], "range": [0.8, 0.6, 0.5], "range_without_RPBE": [0.8, 0.6, 0.5]}}}, "in_rev-vdW-DF2": {"apart": {"cyclo[CH2CH2CHCHCH2CHCHCH]*": "C to 1 Pt (×5)", "cyclo[CCHCH2CH2CHCHCH2CH]*": "C to 2 Pt; C to 1 Pt (×4)", "H*": "H to 3 Pt"}, "along_the_path": {"before": {"eV_against_the_top_on_the_structures_mesh": -0.56, "parting_C1–H2_Å": 1.11, "bonded": "C to 1 Pt (×5)"}, "top": {"eV_against_the_top_on_the_structures_mesh": 0.0, "parting_C1–H2_Å": 1.58, "bonded": "C to 2 Pt; H to 1 Pt; C to 1 Pt (×4)"}, "after": {"eV_against_the_top_on_the_structures_mesh": -0.49, "parting_C1–H2_Å": 2.92, "bonded": "C to 2 Pt; H to 2 Pt; C to 1 Pt (×4)"}}, "at_the_top": {"bonds_to_the_slab_Å": {"C1–Pt(s)": [2.15, 2.29], "H2–Pt(s)": [1.63], "C3–Pt(s)": [2.08], "C8–Pt(s)": [2.21], "C10–Pt(s)": [2.21], "C18–Pt(s)": [2.14]}, "own_bonds_Å": {"C1–C3": 1.47, "C3–C5": 1.53, "C5–C8": 1.52, "C8–C10": 1.41, "C10–C12": 1.51, "C12–C15": 1.53, "C1–C18": 1.44, "C15–C18": 1.52}, "bader_charge_e": 0.2, "bader_charges_e": {"C1": -0.15, "C3": -0.03, "C5": 0.05, "C8": -0.05, "C10": -0.05, "C12": 0.04, "C15": 0.06, "C18": -0.04}, "work_function_eV": {"clean": 5.95, "with_it": 4.54}, "d_band_centre_of_the_bonded_atoms_when_clean_eV": -2.18, "largest_move_of_a_slab_atom_Å": 0.29, "wavenumbers_cm-1": "809i 100 130 158 195 224 267 304 325 356 383 401 466 546 568 609 669 682 728 788 808 837 844 869 922 948 971 986 1026 1034 1122 1159 1189 1212 1252 1262 1287 1300 1345 1349 1354 1370 1379 1402 1435 1461 1931 2800 2890 2894 2938 2955 2962 2970 2976 2994 3013", "structure_Å": "C1 0.00 0.00 1.71; H2 -0.81 1.35 1.83; C3 1.41 0.27 2.01; H4 1.55 1.31 2.32; C5 2.32 -0.63 2.84; H6 3.27 -0.08 2.91; H7 1.93 -0.70 3.87; C8 2.66 -2.03 2.36; H9 3.74 -2.25 2.42; C10 1.83 -3.17 2.40; H11 2.36 -4.13 2.46; C12 0.44 -3.29 2.98; H13 -0.15 -3.98 2.33; H14 0.56 -3.84 3.93; C15 -0.42 -2.05 3.28; H16 -1.37 -2.45 3.69; H17 0.03 -1.47 4.10; C18 -0.81 -1.09 2.17; H19 -1.88 -0.85 2.20; Pt(s) -0.45 -1.58 0.12; Pt(s) -0.77 1.33 0.20; Pt(s) 1.96 0.24 -0.01; Pt(s) 2.17 -2.63 0.29"}}, "run_times": ["a search for a fragment's poses with the learned potential PET-MAD (95 atoms): 600 s on 16 vCPUs (AMD EPYC).", "a search for a step's saddles with the learned potential PET-MAD (95 atoms): 765 s on 16 vCPUs (AMD EPYC).", "rev-vdW-DF2 search for a saddle and its ends in our DFT code, with the learned potential PET-MAD choosing the steps (95 atoms): 1,492 s on 16 vCPUs (Intel Xeon).", "rev-vdW-DF2 relaxation of a slab in our DFT code (76 atoms): 85 s on 16 vCPUs (Intel Xeon).", "rev-vdW-DF2 single point on a slab in our DFT code, with a search for lower electronic states, 3 runs (76 to 95 atoms): 26 to 988 s each on 16 vCPUs (AMD EPYC, Intel Xeon).", "r²SCAN+rVV10 single point on a slab in our DFT code, with a search for lower electronic states, 2 runs (76 to 95 atoms): 201 to 262 s each on 16 vCPUs (AMD EPYC).", "optB88-vdW single point on a slab in our DFT code, with a search for lower electronic states, 2 runs (76 to 95 atoms): 106 to 114 s each on 16 vCPUs (AMD EPYC).", "RPBE single point on a slab in our DFT code, with a search for lower electronic states, 2 runs (76 to 95 atoms): 61 to 88 s each on 16 vCPUs (AMD EPYC, Intel Xeon).", "searches for saddles and their ends with a learned potential, and not DFT (95 atoms): 20 s on one shared H100.", "rev-vdW-DF2 force constants of an adsorbate by finite differences in our DFT code, 4 runs (95 atoms): 664 to 2,036 s each on 16 vCPUs (AMD EPYC, Intel Xeon)."]}